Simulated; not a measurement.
{"formula": "CrFe3Pd6", "space_group": "P2_1/m", "property": "orbital make-up of the electronic states", "method": {"name": "r²SCAN, with Löwdin's projections of the states", "program": "our DFT code", "known_error": "In our tests on 61 crystals, our DFT code and VASP agreed within 0.05 eV on a centre and 1 point on a share nine times in ten, but another choice of orbitals often changes a share by 10 to 60% of itself, and typically moves a centre by 0.1 eV, or by 0.3 for an early metal's d and 0.7 for a metal's p."}, "notes": ["Our DFT code projects the states on free atoms' orbitals, made orthogonal by Löwdin's method, and our own script averages over energy, so counts and shares are approximate.", "A shell's centre is the mean energy of the middle 80% of its filled states, over all its element's atoms, and its marks are the means around their 10% and 90% points. Its count includes its share of the bonds, so a formally empty shell has one too.", "Energies are from the Fermi level, and states are counted down to −12 eV, or −17 for Cr 3d. A shell may have gaps between its marks, so its centre is a mean and needn't be a level. Weight in a distant band can pull a mark far out, and the centre too.", "Densities of states are of both spins, and are converged to about 5%, except beside narrow peaks and in dips. Those at the Fermi level are averaged over about 0.1 eV, so beside a steep edge they take in its tail.", "The rest of the states lies in shells that aren't named, such as most elements' outer s, or in no orbital, as between the atoms. Most metals' empty p shells aren't projected on, so their neighbours' counts and shares take in part of that weight.", "The remaining notes are on the crystal's structure and ground state.", "r²SCAN puts the magnetic metals Cr, Fe and Co too low in energy beside many of their compounds, so one that has been made can seem unstable, most of all where that element is among its competing phases.", "r²SCAN can give a metal moments that are too large, or that the real one lacks, and can choose the wrong order."], "caution": "The crystal's structure or ground state is in some doubt; see the notes after the results.", "structure": {"cell": {"a": 7.197, "b": 4.451, "c": 9.507, "beta": 110.41}, "sites": [["Cr", "2e", 0.1105, 0.25, 0.0759], ["Fe", "2e", 0.3201, 0.25, 0.8718], ["Fe", "2e", 0.7064, 0.25, 0.4663], ["Fe", "2e", 0.9006, 0.25, 0.2817], ["Pd", "2e", 0.1045, 0.25, 0.5723], ["Pd", "2e", 0.297, 0.25, 0.37], ["Pd", "2e", 0.5091, 0.25, 0.6703], ["Pd", "2e", 0.5103, 0.25, 0.1697], ["Pd", "2e", 0.7153, 0.25, 0.9807], ["Pd", "2e", 0.925, 0.25, 0.7767]], "relaxed_in": "r²SCAN", "starting_structure": "a calculated one from the Alexandria database"}, "values": {"filled_shells": {"Cr 3d": {"electrons_per_atom": 4.9, "centre_eV": -1.78, "lower_mark_eV": -4.3, "upper_mark_eV": -0.4}, "Fe 3d": {"electrons_per_atom": 6.4, "centre_eV": -3.61, "lower_mark_eV": -5.4, "upper_mark_eV": -0.9}, "Pd 4d": {"electrons_per_atom": 9.4, "centre_eV": -3.2, "lower_mark_eV": -5.2, "upper_mark_eV": -1.2}}, "states_at_the_fermi_level_per_eV_per_atom": 0.66, "mean_states_per_eV_per_atom_in_ranges_from_the_fermi_level": {"−1.5 to 0 eV": 1.0, "−0.3 to 0 eV": 0.76, "0 to 0.3 eV": 0.63, "0 to 1.5 eV": 0.85}, "shares_at_the_fermi_level_percent": {"Fe 3d": 36, "Pd 4d": 29, "Cr 3d": 14, "the rest": 21}, "states_at_the_fermi_level_per_eV_per_atom_of_its_element": {"Cr 3d": 0.91, "Fe 3d": 0.79, "Pd 4d": 0.32}}, "ground_state": {"method": "r²SCAN", "program": "our DFT code", "energy_above_hull_meV_per_atom": 54, "magnetic_order": "ferrimagnetic", "kind_of_order_is_decided_in_this_method": false}, "notes_on_the_results": {"notes": ["Within 1.5 eV of the Fermi level the density of states, per eV and atom and averaged over about 0.1 eV, is highest (1.40) at the lower end of that range. Within 1.5 eV of the Fermi level it is lowest (0.58) at +0.10 eV.", "The remaining notes are on the crystal's structure and ground state.", "The magnetic order is undecided, since the lowest states are too close to rank with confidence.", "A non-collinear magnetic order, of which none was calculated, is likely to be lower.", "In its magnetic order, a distortion shifts atoms by up to 0.04 Å, which is averaged out in the structure that is given."]}, "run_times": {"this_property": ["Our DFT code, r²SCAN single point with density of states (20 atoms, 192 k-points, 1,200-point k-mesh for the density of states, spin-polarised): 27 min on 16 vCPUs (Intel Xeon)."]}}